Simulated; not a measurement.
{"formula": "Ca2Co2Ge2C", "space_group": "C2/m", "property": "plasma frequency and Fermi velocity", "method": {"name": "r²SCAN", "program": "The DFT code and BoltzTraP2 26.3.1", "known_error": "In our tests on 28 metals, its plasma frequencies missed the measured ones by 13% in the median and were mostly too high, most of all in the magnets Fe and FeSn, at 1.7 and 2.6 times the measured."}, "notes": ["BoltzTraP2 interpolated the bands from 657 irreducible k-points. The sums over the Fermi surface are at 300 K, without spin–orbit coupling. The plasma frequency is Drude's, unscreened. All electrons are taken to have one mean free path λ, which isn't calculated. Correlations that make electrons heavier are left out.", "These are the figures of the magnetic order that is given, and can change much with that order.", "The remaining notes are on the crystal's structure and ground state.", "r²SCAN puts the magnetic metals Cr, Fe and Co too low in energy beside many of their compounds, so one that has been made can seem unstable, most of all where that element is among its competing phases.", "r²SCAN can give a metal moments that are too large, or that the real one lacks, and can choose the wrong order."], "values": {"plasma_frequency_eV": 2.7, "rms_fermi_velocity_1e5_m_per_s": 3.32, "resistivity_times_mean_free_path_1e-16_ohm_m2": 24.3, "lowest_plasma_frequency_eV": 1.63, "highest_plasma_frequency_eV": 3.74, "resistivity_times_mean_free_path_along_best_axis_1e-16_ohm_m2": 12.6, "resistivity_times_mean_free_path_along_worst_axis_1e-16_ohm_m2": 55.5}, "structure": {"cell": {"a": 10.798, "b": 4.028, "c": 6.963, "beta": 130.09}, "sites": [["Ca", "4i", 0.4401, 0, 0.7052], ["Co", "4i", 0.191, 0, 0.0875], ["Ge", "4i", 0.1655, 0, 0.7237], ["C", "2a", 0, 0, 0]], "relaxed_in": "r²SCAN", "starting_structure": "a calculated one from the Alexandria database"}, "ground_state": {"method": "r²SCAN", "program": "dft", "energy_above_hull_meV_per_atom": 39, "magnetic_order": "antiferromagnetic"}, "notes_on_the_results": {"notes": ["The plasma frequency is 3.74 eV along b, 2.28 at 5° from the normal to the bc plane and 1.63 at 5° from c, with a root mean square of 2.70. On their own k-mesh, these sums have 0.42 states per eV and atom at the Fermi level.", "The resistivity times λ is 12.6 × 10⁻¹⁶ Ω m² along b, 37.9 at 14° from the normal to the bc plane and 55.5 at 14° from c, with a harmonic mean of 24.3."]}, "run_times": {"this_property": ["r²SCAN single point with band energies, 6 runs (14 atoms, 378 k-points, spin-polarised): from 35 s (bands at 95 k-points) to 67 s (bands at 320 k-points) on 16 vCPUs (AMD EPYC), summing to 5.5 min.", "BoltzTraP2, band interpolation and Boltzmann transport, 3 runs (14 atoms, 16 bands): from 5 s (95 irreducible k-points) to 7 s (657 irreducible k-points) on 4 vCPUs (AMD EPYC), summing to 18 s.", "Together these used 89 vCPU-minutes."]}}